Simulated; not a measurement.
{"formula": "Ba2Au4In3Bi", "space_group": "P-4m2", "property": "band gap", "method": {"name": "HSE06, without phonons or spin–orbit coupling", "program": "dft", "known_error": "In our tests HSE06 closed several narrow gaps, of up to 0.3 eV, and an optical one of 0.75 eV. A zero can also be false where the real crystal has a lower symmetry."}, "structure": {"cell": {"a": 5.032, "c": 10.779}, "sites": [["Ba", "2g", 0, 0.5, 0.2433], ["Au", "1a", 0, 0, 0], ["Au", "1b", 0.5, 0.5, 0], ["Au", "2g", 0, 0.5, 0.6387], ["In", "1c", 0.5, 0.5, 0.5], ["In", "2g", 0, 0.5, 0.8901], ["Bi", "1d", 0, 0, 0.5]], "relaxed_in": "r²SCAN", "starting_structure": "a calculated one from the Alexandria database"}, "values": {"band_gap_eV": 0.0, "band_gap_with_spin_orbit_eV": null}, "ground_state": {"method": "r²SCAN", "program": "dft", "energy_above_hull_meV_per_atom": 65, "band_gap_eV": 0.0, "band_gap_with_spin_orbit_eV": 0.0, "magnetic_order": "none"}, "notes_on_the_results": {"notes": ["HSE06 with spin–orbit coupling wasn't run, since so plain a metal would have no gap with it either."]}, "run_times": {"this_property": ["HSE06 single point with band energies (10 atoms, 64 k-points, bands at 6 k-points): 67 s on 16 vCPUs (Intel Xeon)."]}}